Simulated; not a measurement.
{"formula": "C6H18N2O6S2Zn", "space_group": "C2/c", "property": "band gap", "method": {"name": "HSE06, without phonons or spin–orbit coupling, but for the values that name the coupling", "program": "dft"}, "notes": ["HSE06's band edges were sought on its k-mesh, at points where the ground state's bands lie at or near their edges, and where its own levels pointed to a narrower gap. So a place that symmetry doesn't fix is usually taken from those bands, and is only rough.", "Coordinates of k are in the reciprocal axes of the conventional cell."], "values": {"band_gap_eV": 6.35, "gap_type": "indirect, but nearly direct", "valence_top_at": "near k = (0, 0.4, 0)", "conduction_bottom_at": "zone-boundary point k = (0.5, 0.5, −0.5)", "least_direct_gap_eV": 6.36, "least_direct_gap_at": "Γ", "band_gap_with_spin_orbit_eV": 6.35}, "structure": {"cell": {"a": 20.112, "b": 8.481, "c": 8.037, "beta": 107.83}, "sites": [["N", "8f", 0.0903, 0.1403, 0.0031], ["H", "8f", 0.0474, 0.1986, 0.019], ["H", "8f", 0.0856, 0.1418, 0.8703], ["H", "8f", 0.0901, 0.0247, 0.0461], ["H", "8f", 0.1319, 0.1773, 0.3422], ["H", "8f", 0.1459, 0.3487, 0.0888], ["H", "8f", 0.1959, 0.0516, 0.3071], ["H", "8f", 0.1961, 0.1925, 0.0444], ["H", "8f", 0.2113, 0.3985, 0.413], ["H", "8f", 0.2245, 0.2027, 0.6532], ["Zn", "4e", 0, 0.4728, 0.25], ["C", "8f", 0.1557, 0.2222, 0.1043], ["C", "8f", 0.1776, 0.174, 0.2951], ["C", "8f", 0.2341, 0.2818, 0.4077], ["O", "8f", 0.0182, 0.3339, 0.4545], ["O", "8f", 0.0849, 0.4206, 0.75], ["O", "8f", 0.0898, 0.1497, 0.6601], ["S", "8f", 0.0908, 0.3181, 0.5968]], "relaxed_in": "r²SCAN+rVV10", "starting_structure": "a measured one from the Crystallography Open Database"}, "ground_state": {"method": "r²SCAN+rVV10", "program": "dft", "energy_above_hull_meV_per_atom": 134, "band_gap_eV": 5.19, "magnetic_order": "none"}, "notes_on_the_results": {"notes": ["Spin–orbit coupling doesn't change the gap in r²SCAN on this structure, and so is taken not to change HSE06's.", "The remaining notes are on the crystal's structure and ground state.", "Its volume ends 5% smaller than in the measured structure from which it began. The calculation leaves out thermal and zero-point expansion."], "on_the_method": {"known_error": "In our tests on 19 crystals other than halides to which it gave over 6 eV, HSE06 missed the measured gap, mostly an edge of absorption, by 0.65 eV on average, and was usually too narrow."}}, "run_times": {"this_property": ["HSE06 single point with band energies (70 atoms, 9 k-points, bands at 6 k-points): 55 s on 16 vCPUs (AMD EPYC).", "r²SCAN single point, 2 runs (70 atoms): 8 s (16 k-points) and 18 s (60 k-points) on 16 vCPUs (AMD EPYC).", "r²SCAN single point with band energies, 2 runs (70 atoms, 16 k-points): 12 s (bands at 15 k-points) and 29 s (bands at 55 k-points) on 16 vCPUs (AMD EPYC).", "r²SCAN+SOC single point with band energies (70 atoms, 16 k-points, with a search for the band edges over many further k-points): 51 s on 16 vCPUs (AMD EPYC).", "Together these used 46 vCPU-minutes.", "Of these, the runs added for a study of the band edges with spin–orbit coupling (methods run: r²SCAN, r²SCAN+SOC) used 31 vCPU-minutes.", "A calculation may also rest on runs that weren't added for it."]}}